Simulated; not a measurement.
{"formula": "Cu2ScAlO4", "space_group": "P-3m1", "property": "band gap under pressure", "method": {"name": "r²SCAN, from cells of slightly less and more volume with the shape and atoms relaxed, at 0 K", "program": "dft", "known_error": "In our tests of r²SCAN on nine mostly stiff crystals without moments, the gap's dE/d ln V was on average 1.0 eV from the measured one and its dE/dP 7 meV per GPa, though a soft crystal's error per GPa can be many times that."}, "notes": ["The remaining notes are on the crystal's structure and ground state.", "r²SCAN binds monovalent Cu in oxides too weakly against divalent Cu and the metal, by about 0.1 eV for each Cu atom in our test against measurement. So it makes Cu₂O unstable against CuO and Cu, though the real one is stable.", "r²SCAN puts Cu's and Ag's filled d levels too high, so such a compound's gap is typically 0.8 to 1.5 eV too narrow, and can close."], "structure": {"cell": {"a": 3.029, "c": 11.388}, "sites": [["Cu", "2d", "1/3", "2/3", 0.257], ["Sc", "1a", 0, 0, 0], ["Al", "1b", 0, 0, 0.5], ["O", "2d", "1/3", "2/3", 0.0964], ["O", "2d", "1/3", "2/3", 0.4197]], "relaxed_in": "r²SCAN", "starting_structure": "a calculated one from the Open Quantum Materials Database"}, "values": {"gap_slope_with_pressure_meV_per_GPa": 16.1, "gap_slope_with_log_volume_eV": -2.49, "least_direct_gap_slope_with_log_volume_eV": 2.17, "hydrostatic_bulk_modulus_GPa": 154}, "ground_state": {"method": "r²SCAN", "program": "dft", "energy_above_hull_meV_per_atom": 83, "band_gap_eV": 2.2, "magnetic_order": "none"}, "notes_on_the_results": {"notes": ["With 2% less and more volume (steps of 0.02 in ln V), and the shape and atoms relaxed, the pressure changes by +3.21 and −2.97 GPa, which is a bulk modulus of 154 GPa. Each 1% of volume changes a by 0.44% and c by 0.13%.", "The r²SCAN gap changes by +47 meV when squeezed and by −52 meV when stretched, so dE/d ln V is −2.49 eV and dE/dP is 16.1 meV per GPa.", "The least direct gap changes by −45 meV when squeezed and by +41 meV when stretched, so its dE/d ln V is 2.17 eV and its dE/dP is −14.1 meV per GPa."]}, "run_times": {"this_property": ["r²SCAN relaxation in a fixed cell, 5 runs (8 atoms, 576 k-points): from 6 s (1 step) to 11 s (3 steps) on 16 vCPUs (AMD EPYC), summing to 38 s.", "r²SCAN single point with band energies, 3 runs (8 atoms, 128 k-points, bands at 52 k-points): 6 to 7 s each on 4 vCPUs (AMD EPYC), summing to 20 s.", "Together these used 11 vCPU-minutes."]}}